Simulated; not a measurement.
{"formula": "MgMnI4", "space_group": "C2/m", "property": "refractive index and optical absorption", "method": {"name": "r²SCAN+U+rVV10 by independent particles, moved to HSE06's gap, without excitons, local fields, phonons or spin–orbit coupling", "program": "dft", "known_error": "We have no test on magnets, and in our tests on 54 other crystals with direct gaps over 1.2 eV, it missed the refractive index measured below the gap by 3% on average."}, "notes": ["In a magnet one shift for all transitions is crude, and those within an ion's own shell, which colour many such crystals, are missing. Local fields would lower the index and the absorption most for light polarised perpendicular to its layers. In our tests on four layered semiconductors, that index less the one within the layers was 0.2 to 0.6 too high, so a large birefringence may be half the real one, and a small one many times too small or of the wrong sign. If p, d or f levels of I form a band edge, spin–orbit coupling mixes them, which can brighten a weak or forbidden transition, though not one that parity forbids, and can shrink the spread between polarisations.", "Spin–orbit coupling, which is left out, narrows the band gap by an estimated 0.17 eV, and may move the onsets by as much.", "The onsets share the error of HSE06's gap. We have no test on such magnets, and in our tests on 44 magnetic insulators of 3d metals HSE06 missed the measured gap by 0.7 eV on average.", "The remaining notes are on the crystal's structure and ground state.", "In our tests on five chlorides and bromides, the gap in r²SCAN with a U was up to 1.5 eV too narrow.", "With spin–orbit coupling a gap in r²SCAN+U+rVV10 is usually too narrow, so it needn't be nearer the real one than the gap without.", "r²SCAN+U+rVV10 can choose the wrong magnetic order, or give one to a crystal that really has none."], "structure": {"cell": {"a": 15.491, "b": 4.149, "c": 7.186, "beta": 117.6}, "sites": [["Mg", "2a", 0, 0, 0], ["Mn", "2d", 0, 0.5, 0.5], ["I", "4i", 0.1215, 0, 0.455], ["I", "4i", 0.3784, 0, 0.0452]], "relaxed_in": "r²SCAN+U+rVV10 (U = 1.7 eV on Mn)", "starting_structure": "a calculated one from the Alexandria database"}, "values": {"refractive_index_at_long_wavelengths": 2.11, "electronic_permittivity": 4.45, "refractive_index_at_589_nm": 2.18, "refractive_index_at_589_nm_by_polarisation": {"perpendicular to the bc plane": 2.15, "along c": 2.2, "along b": 2.2}, "birefringence_at_long_wavelengths": 0.044, "birefringence_at_589_nm": 0.053, "abbe_number": 21, "onset_of_direct_absorption_at_1_per_μm_eV": 4.13, "onset_above_band_gap_eV": 0.51, "onset_of_direct_absorption_at_10_per_μm_eV": 4.68, "direct_absorption_at_589_nm_per_μm": 0, "efficiency_of_an_ideal_solar_cell_0.5_μm_thick_by_direct_absorption_percent": 0.0}, "ground_state": {"method": "r²SCAN+U+rVV10", "program": "dft", "energy_above_hull_meV_per_atom": 0, "magnetic_order": "antiferromagnetic"}, "notes_on_the_results": {"notes": ["Every transition is moved up by 0.51 eV, which makes the least direct gap 3.65 eV, as in HSE06. The band gap in HSE06 is 3.62 eV, and without phonons nothing is absorbed between the two.", "The transition across r²SCAN+U+rVV10's least direct gap is weak: its Kane energy 2|p|²/m is 0.01 eV, as a mean over polarisations. The first transition at that point whose mean Kane energy is 1 eV or more lies 1.48 eV higher.", "Direct absorption that is under 1 per μm, but can still matter in a thick piece, begins at the least direct gap of 3.65 eV.", "Some polarisation reaches 1 per μm at 4.10 eV, and at 4.20 eV all of them do, a spread of 0.10 eV. The first polarisation lies along b and the last perpendicular to the ab plane, 90° apart.", "Up to 11 eV, the mean ε₂, smoothed by 0.1 eV, has a peak of 9.0 at 7.3 eV."]}, "run_times": {"this_property": ["HSE06 single point with band energies (12 atoms, 24 k-points, bands at 3 k-points, spin-polarised): 96 s on 16 vCPUs (Intel Xeon).", "PBEsol+U single point (12 atoms, 12 k-points, spin-polarised): 7 s on 4 vCPUs (Intel Xeon).", "HSE06 single point (12 atoms, 24 k-points, spin-polarised): 16 s on 16 vCPUs (AMD EPYC).", "r²SCAN+U+rVV10 single point with independent-particle optics (12 atoms, 120 k-points, 60-point k-mesh for the optics, 174 bands, k·p interpolation between the k-points, spin-polarised): 34 s on 16 vCPUs (AMD EPYC).", "r²SCAN+U+rVV10 single point with independent-particle optics (12 atoms, 120 k-points, 1 k-point for the optics, 39 empty bands, spin-polarised): 23 s on 16 vCPUs (AMD EPYC).", "Together these used 46 vCPU-minutes."]}}